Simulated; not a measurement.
{"formula": "V2OF5", "space_group": "P1", "property": "orbital make-up of the electronic states", "method": {"name": "r²SCAN+U (U = 1 eV on V), with Löwdin's projections of the states", "program": "our DFT code", "known_error": "In our tests on eleven compounds of Cr to Ni, VASP's U, which acts on other orbitals than our DFT code's, gave the d states 1 to 9 points more of the valence edge, in one made the lowest empty state another band's, and moved the d states' centre up by up to 0.4 eV and the anion's p down by up to 0.6 in the five where those were compared, while another choice of orbitals often changes a share by 10 to 60% of itself."}, "notes": ["Our DFT code projects the states on free atoms' orbitals, made orthogonal by Löwdin's method, and our own script averages over energy, so counts and shares are approximate.", "A shell's centre is the mean energy of the middle 80% of its filled states, over all its element's atoms, and its marks are the means around their 10% and 90% points. Its count includes its share of the bonds, so a formally empty shell has one too.", "What a shell has below the lowest energy that is counted, as in the 2s bands of N, O and F, is left out, so its count can be short.", "Energies are from the valence-band top, and states are counted down to −12 eV. A shell may have gaps between its marks, so its centre is a mean and needn't be a level. Weight in a distant band can pull a mark far out, and the centre too.", "The U lowers the filled states of the shell that it acts on and raises the empty ones, so these figures depend on its size.", "The shares of the highest filled and the lowest empty state are means over any states that are degenerate with them. Those within 0.3 eV can differ, since a flatter band nearby can outweigh that state.", "The rest of the states lies in shells that aren't named, such as most elements' outer s, or in no orbital, as between the atoms. Most metals' empty p shells aren't projected on, so their neighbours' counts and shares take in part of that weight.", "The remaining notes are on the crystal's structure and ground state.", "In our tests on five chlorides and bromides, the gap in r²SCAN with a U was up to 1.5 eV too narrow. We have tested no fluoride, whose gap may be several eV too narrow.", "r²SCAN+U can choose the wrong magnetic order, or give one to a crystal that really has none."], "caution": "The crystal's structure or ground state is in some doubt; see the notes after the results.", "values": {"filled_shells": {"V 3d": {"electrons_per_atom": 2.9, "centre_eV": -3.17, "lower_mark_eV": -6.6, "upper_mark_eV": -0.2}, "O 2p": {"electrons_per_atom": 4.6, "centre_eV": -3.88, "lower_mark_eV": -5.9, "upper_mark_eV": -2.9}, "F 2p": {"electrons_per_atom": 5.6, "centre_eV": -5.01, "lower_mark_eV": -6.7, "upper_mark_eV": -3.5}}, "shares_within_0.3_eV_of_the_valence_band_top_percent": {"V 3d": 80, "F 2p": 16, "O 2p": 3, "the rest": 1}, "shares_within_0.3_eV_of_the_conduction_band_bottom_percent": {"V 3d": 85, "F 2p": 11, "O 2p": 3, "the rest": 2}, "shares_of_the_highest_filled_state_percent": {"V 3d": 78, "F 2p": 18, "O 2p": 3, "the rest": 2}, "shares_of_the_lowest_empty_state_percent": {"V 3d": 87, "F 2p": 10, "O 2p": 1, "the rest": 2}, "other_spins_edge_below_the_valence_band_top_eV": 2.74, "other_spins_edge_above_the_conduction_band_bottom_eV": 1.03, "top_and_bottom_have_opposite_spins": false}, "structure": {"cell": {"a": 5.123, "b": 5.294, "c": 17.08, "alpha": 88.61, "beta": 81.42, "gamma": 61.59}, "sites": [["V", "1a", 0, 0, 0], ["V", "1a", 0.0113, 0.5441, 0.4957], ["V", "1a", 0.2596, 0.3679, 0.129], ["V", "1a", 0.2721, 0.9174, 0.6262], ["V", "1a", 0.5055, 0.2656, 0.7483], ["V", "1a", 0.5076, 0.7785, 0.2476], ["V", "1a", 0.7623, 0.133, 0.3773], ["V", "1a", 0.7674, 0.6521, 0.8778], ["O", "1a", 0.299, 0.0955, 0.1828], ["O", "1a", 0.3678, 0.0836, 0.7085], ["O", "1a", 0.7998, 0.8631, 0.4329], ["O", "1a", 0.859, 0.8189, 0.9625], ["F", "1a", 0.1863, 0.2352, 0.0354], ["F", "1a", 0.1938, 0.4393, 0.8391], ["F", "1a", 0.1927, 0.9511, 0.3363], ["F", "1a", 0.1888, 0.7467, 0.5359], ["F", "1a", 0.2531, 0.2153, 0.5592], ["F", "1a", 0.2347, 0.7106, 0.0671], ["F", "1a", 0.293, 0.6067, 0.689], ["F", "1a", 0.3258, 0.568, 0.2134], ["F", "1a", 0.3317, 0.3768, 0.4076], ["F", "1a", 0.3461, 0.8655, 0.9145], ["F", "1a", 0.6855, 0.4854, 0.7877], ["F", "1a", 0.6887, 0.2001, 0.0886], ["F", "1a", 0.696, 0.6906, 0.5857], ["F", "1a", 0.6927, 0.9896, 0.2836], ["F", "1a", 0.7464, 0.9652, 0.8138], ["F", "1a", 0.7393, 0.4555, 0.3122], ["F", "1a", 0.7935, 0.3375, 0.9384], ["F", "1a", 0.8307, 0.3335, 0.4602], ["F", "1a", 0.8306, 0.6119, 0.1594], ["F", "1a", 0.8516, 0.1312, 0.6625]], "relaxed_in": "r²SCAN+U (U = 1 eV on V)", "starting_structure": "a calculated one from the Materials Project"}, "ground_state": {"method": "r²SCAN+U", "program": "our DFT code", "energy_above_hull_meV_per_atom": 0, "magnetic_order": "ferromagnetic"}, "notes_on_the_results": {"notes": ["The remaining notes are on the crystal's structure and ground state.", "The electrons with a U may settle in several states, and this is the lowest that a search found in this cell."]}, "run_times": {"this_property": ["Our DFT code, r²SCAN+U single point with density of states (32 atoms, 108 k-points, 624-point k-mesh for the density of states, spin-polarised): 19 min on 16 vCPUs (Intel Xeon)."]}}